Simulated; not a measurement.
{"formula": "SrZnCr(PO4)2", "space_group": "P-1", "property": "surface energy and band edges", "of": {"face": "(0 0 1)", "termination": "Sr, with O at 0.36 Å beneath it as cut"}, "method": {"name": "r²SCAN+U (U = 1 eV on Cr) on a slab, with HSE06 for the band edges that are marked so", "program": "dft", "known_error": "Magnets with a gap are untested, and on ten faces of other crystals ionisation energies were on average 0.8 eV too low in r²SCAN and 0.4 eV off in HSE06, and up to 1.7 and 1.1 too low. No slab in those tests had a U."}, "notes": ["The slab was started in the crystal's magnetic order, and no other was tried at the face.", "The moments are sizes, for each element's outermost atoms, however deep those lie. Each is within a sphere whose radius is about 0.4 of its atom's shortest bond, so a change in that bond at the face changes the value by that alone.", "The cut breaks 16.2 Sr–O (2.51 to 2.77 Å) bonds per nm², for the two new faces together.", "In the slab's middle, the orbitals that have a U started from the crystal's own filling. Near its faces they went on from a thinner slab's, which had started from that too. The free atoms were slightly shaken. The outer ions' other fillings weren't searched, and one may lie lower.", "The slab is bare and stoichiometric. A learned potential (PET-OMat) chose its cut and starting positions, from which r²SCAN+U relaxed it, with its middle held. A reconstruction may have been missed.", "The remaining notes are on the crystal's structure and ground state.", "In our tests on oxides, the gap in r²SCAN with a U missed measured ones by 0.5 eV on average, and was about as often too wide as too narrow.", "r²SCAN+U can choose the wrong magnetic order, or give one to a crystal that really has none."], "caution": "Some of these results are doubtful; see the notes after them.", "structure": {"cell": {"a": 5.584, "b": 6.712, "c": 9.273, "alpha": 109.19, "beta": 102.65, "gamma": 98.8}, "sites": [["Sr", "2i", 0.2447, 0.2029, 0.4434], ["Zn", "2i", 0.5043, 0.4006, 0.1383], ["Cr", "2i", 0.1325, 0.8477, 0.0424], ["P", "2i", 0.1104, 0.5809, 0.2667], ["P", "2i", 0.3389, 0.0215, 0.794], ["O", "2i", 0.1195, 0.9254, 0.847], ["O", "2i", 0.1403, 0.415, 0.1096], ["O", "2i", 0.1555, 0.8039, 0.2534], ["O", "2i", 0.1559, 0.4781, 0.7128], ["O", "2i", 0.2444, 0.991, 0.6209], ["O", "2i", 0.3135, 0.5673, 0.4006], ["O", "2i", 0.4468, 0.1024, 0.1798], ["O", "2i", 0.4561, 0.2649, 0.9046]], "relaxed_in": "r²SCAN+U (U = 1 eV on Cr)", "starting_structure": "a calculated one from the Materials Project", "slab": {"atoms": 78, "thickness_A": 25.2, "surface_cell": {"a": 5.58, "b": 6.71, "gamma": 98.8}}}, "values": {"surface_energy_J_per_m2": 0.74, "ionisation_energy_eV": 3.15, "electron_affinity_eV": 0.75, "ionisation_energy_hse06_eV": 4.06, "electron_affinity_hse06_eV": 0.41, "gap_at_face_eV": 2.39, "tensile_surface_stress_averaged_over_directions_N_per_m": -0.3, "outer_atoms_move_out_from_slab_middle_A": {"Sr": -0.31}, "moment_within_spheres_of_topmost_atoms_μB": {"Cr": 3.06}, "their_moment_within_spheres_in_the_crystal_μB": {"Cr": 3.07}}, "ground_state": {"method": "r²SCAN+U", "program": "dft", "energy_above_hull_meV_per_atom": 37, "magnetic_order": "antiferromagnetic"}, "notes_on_the_results": {"notes": ["In HSE06 the crystal and the slab may have their open shells in different states, so its band edges are less sure."]}, "run_times": {"this_property": ["The learned potential PET-OMat, first guess at the structure, which DFT may not use (26 atoms): 12 s on 4 vCPUs (AMD EPYC).", "The learned potential PET-OMat, screening and relaxations of candidate slabs, 4 runs: from 75 s (at most 96 atoms, 1 face) to 12 min (at most 96 atoms, 12 faces) on 16 vCPUs (AMD EPYC), summing to 25 min.", "r²SCAN+U relaxation in a fixed cell, 9 runs (spin-polarised): from 26 s (26 atoms, 36 k-points, 6 steps) to 4.0 min (78 atoms, 9 k-points, cell with vacuum, 7 steps) on 16 vCPUs, summing to 18 min.", "r²SCAN+U single point, 12 runs (spin-polarised): from 18 s (52 atoms, 6 k-points, cell with vacuum) to 3.1 min (78 atoms, 12 k-points, cell with vacuum) on 16 vCPUs, summing to 14 min.", "r²SCAN+U single point with band energies, 4 runs (spin-polarised): from 32 s (26 atoms, 36 k-points, bands at 1 k-point) to 7.0 min (130 atoms, 9 k-points, bands at 17 k-points, cell with vacuum) on 16 vCPUs, summing to 15 min.", "HSE06 single point with band energies (26 atoms, 36 k-points, bands at 4 k-points, spin-polarised): 1.8 min on 16 vCPUs (AMD EPYC).", "HSE06 single point, 2 runs (52 atoms, 6 k-points, spin-polarised, cell with vacuum): 18 to 20 min each on 16 vCPUs (AMD EPYC).", "HSE06 single point (78 atoms, 4 k-points, spin-polarised, cell with vacuum): 2.2 h on 32 vCPUs (Intel Xeon).", "Together these used 99 vCPU-hours.", "These runs were for 3 cuts of its faces together."]}}